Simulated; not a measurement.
{"material": "amorphous Hf₀.₉Al₀.₁O₁.₉₅ on GaN", "family": "amorphous insulators on GaN and silicon carbide", "design": {"channel": "GaN", "host": "Hf", "guest": "Al", "share": 0.1, "nitrogen": 0}, "what": "one periodic stack of amorphous Hf₀.₉Al₀.₁O₁.₉₅ and GaN(0001), with two interfaces", "formula": "Al4Ga120Hf33H18N120O81", "method": "Quenched from the melt with the learned potential PET-MAD, and partly relaxed in r²SCAN with the channel's inner planes held. The barriers use this stack's line-up, HSE06 edges for the channel, and dielectric-dependent PBE0 edges for the vibrating glass. The channel is two mirrored halves, whose backs are capped with hydrogen and face each other across a gap.", "check_against_measurements": {"summary": "Barriers for holes were compared with 18 photoemission values from three groups, mostly of simple oxides on GaN. A change of insulator within one group's values was 0.63 eV off, against 1.03 eV for predicting no change, but among the metal oxides alone it was hardly better than predicting no change. Barriers for electrons failed the same check (1.6 eV off, no better than no change), and oxynitrides, the interface's own dipole and the other properties are unchecked.", "properties": {"barrier for holes": {"bar": "missed, with an error in a change of 0.63 eV, where 0.5 was allowed and predicting no change gives 1.03", "least_change_taken_as_resolved": "0.65 eV"}}, "failed": {"barrier for electrons": "an error in a change of 1.63 eV, against a bar of 0.50 and 1.60 for predicting no change"}}, "known_limit": "Against 12 measured cases on GaN and SiC, ten of this method's conduction edges were within about 0.8 eV, as often high as low. MgO's was about 3 eV too low, and that of an oxide of Al and Ti 1.5 eV too high. So a change in the barrier for electrons between insulators was no better than predicting none.", "caveats": ["By our own rule, a cell is partly crystallised if its cations' strongest Bragg peak is over half a perfect crystal's. Glassy ones have 0.15 to 0.4 of it, and some lie between.", "The hybrid's gaps of these glasses can miss those of real films by about 2 eV either way. Silica's is 9.9 eV against a measured 8.9 (Afanas'ev and Stesmans, 2000), and MgO's barriers on GaN are 2.3 eV for holes and 0.1 for electrons, against a measured 1.2 and 2.8 (Supardan and colleagues, 2019)."], "against_photoemission": "This very pair wasn't compared. In the check's HfO₂ on GaN, the barrier for holes is 0.31 eV above the median of 2 series of measurements (whose values span 1.3 eV). This design may miss by another amount.", "quench_ps": 14.1, "partly_crystallised": false, "strongest_bragg_peak_of_the_cations": 0.31, "barriers_ev": {"electrons": 1.785, "holes": 1.131}, "r2scan_gap_at_one_k_point_ev": 2.319, "largest_force_left_ev_angstrom": 0.148, "structure_from_learned_potential": {"lattice_angstrom": [[9.567, 5.524, 0.0], [-9.567, 5.524, 0.0], [0.0, 0.0, 44.545]], "sites_fractional": [["Ga", 0.9949, 0.5007, 0.631], ["Ga", 0.1632, 0.8324, 0.6299], ["Ga", 0.9944, 0.9998, 0.6305], ["Ga", 0.1651, 0.3353, 0.6295], ["Ga", 0.3305, 0.6651, 0.6277], ["Ga", 0.3279, 0.1676, 0.629], ["Ga", 0.4977, 0.5024, 0.6301], ["Ga", 0.6653, 0.8342, 0.6291], ["Ga", 0.4963, 0.0014, 0.6283], ["Ga", 0.6614, 0.3323, 0.6302], ["Ga", 0.8323, 0.6693, 0.6285], ["Ga", 0.8311, 0.1686, 0.6294], ["N", 0.1623, 0.6646, 0.6153], ["N", 0.3282, 0.0005, 0.6151], ["N", 0.1617, 0.1668, 0.6155], ["N", 0.3314, 0.4995, 0.6148], ["N", 0.4982, 0.8344, 0.6154], ["N", 0.4954, 0.335, 0.6156], ["N", 0.6644, 0.6673, 0.615], ["N", 0.8303, 0.0014, 0.6151], ["N", 0.6639, 0.167, 0.6152], ["N", 0.8284, 0.4991, 0.6158], ["N", 0.9995, 0.8364, 0.6155], ["N", 0.9986, 0.3362, 0.616], ["Ga", 0.1655, 0.666, 0.5715], ["Ga", 0.3323, 0.9999, 0.5714], ["Ga", 0.1658, 0.1665, 0.5717], ["Ga", 0.3333, 0.4995, 0.5712], ["Ga", 0.5003, 0.8337, 0.5713], ["Ga", 0.4996, 0.3338, 0.5717], ["Ga", 0.6662, 0.6665, 0.5714], ["Ga", 0.8334, 0.0003, 0.5715], ["Ga", 0.6666, 0.1669, 0.5715], ["Ga", 0.8328, 0.4995, 0.5718], ["Ga", 0.0004, 0.8343, 0.5716], ["Ga", 0.0001, 0.3341, 0.5719], ["N", 0.0, 0.5, 0.5572], ["N", 0.1667, 0.8333, 0.5572], ["N", 0.0, 0.0, 0.5572], ["N", 0.1667, 0.3333, 0.5572], ["N", 0.3333, 0.6667, 0.5572], ["N", 0.3333, 0.1667, 0.5572], ["N", 0.5, 0.5, 0.5572], ["N", 0.6667, 0.8333, 0.5572], ["N", 0.5, 0.0, 0.5572], ["N", 0.6667, 0.3333, 0.5572], ["N", 0.8333, 0.6667, 0.5572], ["N", 0.8333, 0.1667, 0.5572], ["Ga", 0.0, 0.5, 0.5133], ["Ga", 0.1667, 0.8333, 0.5133], ["Ga", 0.0, 0.0, 0.5133], ["Ga", 0.1667, 0.3333, 0.5133], ["Ga", 0.3333, 0.6667, 0.5133], ["Ga", 0.3333, 0.1667, 0.5133], ["Ga", 0.5, 0.5, 0.5133], ["Ga", 0.6667, 0.8333, 0.5133], ["Ga", 0.5, 0.0, 0.5133], ["Ga", 0.6667, 0.3333, 0.5133], ["Ga", 0.8333, 0.6667, 0.5133], ["Ga", 0.8333, 0.1667, 0.5133], ["N", 0.1667, 0.6667, 0.4989], ["N", 0.3333, 1.0, 0.4989], ["N", 0.1667, 0.1667, 0.4989], ["N", 0.3333, 0.5, 0.4989], ["N", 0.5, 0.8333, 0.4989], ["N", 0.5, 0.3333, 0.4989], ["N", 0.6667, 0.6667, 0.4989], ["N", 0.8333, 1.0, 0.4989], ["N", 0.6667, 0.1667, 0.4989], ["N", 0.8333, 0.5, 0.4989], ["N", 0.0, 0.8333, 0.4989], ["N", 1.0, 0.3333, 0.4989], ["Ga", 0.1667, 0.6667, 0.455], ["Ga", 0.3333, 1.0, 0.455], ["Ga", 0.1667, 0.1667, 0.455], ["Ga", 0.3333, 0.5, 0.455], ["Ga", 0.5, 0.8333, 0.455], ["Ga", 0.5, 0.3333, 0.455], ["Ga", 0.6667, 0.6667, 0.455], ["Ga", 0.8333, 1.0, 0.455], ["Ga", 0.6667, 0.1667, 0.455], ["Ga", 0.8333, 0.5, 0.455], ["Ga", 0.0, 0.8333, 0.455], ["Ga", 1.0, 0.3333, 0.455], ["N", 0.0, 0.5, 0.4406], ["N", 0.1667, 0.8333, 0.4406], ["N", 0.0, 0.0, 0.4406], ["N", 0.1667, 0.3333, 0.4406], ["N", 0.3333, 0.6667, 0.4406], ["N", 0.3333, 0.1667, 0.4406], ["N", 0.5, 0.5, 0.4406], ["N", 0.6667, 0.8333, 0.4406], ["N", 0.5, 0.0, 0.4406], ["N", 0.6667, 0.3333, 0.4406], ["N", 0.8333, 0.6667, 0.4406], ["N", 0.8333, 0.1667, 0.4406], ["Ga", 0.0, 0.5, 0.3967], ["Ga", 0.1667, 0.8333, 0.3967], ["Ga", 0.0, 0.0, 0.3967], ["Ga", 0.1667, 0.3333, 0.3967], ["Ga", 0.3333, 0.6667, 0.3967], ["Ga", 0.3333, 0.1667, 0.3967], ["Ga", 0.5, 0.5, 0.3967], ["Ga", 0.6667, 0.8333, 0.3967], ["Ga", 0.5, 0.0, 0.3967], ["Ga", 0.6667, 0.3333, 0.3967], ["Ga", 0.8333, 0.6667, 0.3967], ["Ga", 0.8333, 0.1667, 0.3967], ["N", 0.1667, 0.6667, 0.3823], ["N", 0.3333, 1.0, 0.3823], ["N", 0.1667, 0.1667, 0.3823], ["N", 0.3333, 0.5, 0.3823], ["N", 0.5, 0.8333, 0.3823], ["N", 0.5, 0.3333, 0.3823], ["N", 0.6667, 0.6667, 0.3823], ["N", 0.8333, 1.0, 0.3823], ["N", 0.6667, 0.1667, 0.3823], ["N", 0.8333, 0.5, 0.3823], ["N", 0.0, 0.8333, 0.3823], ["N", 1.0, 0.3333, 0.3823], ["H", 0.3333, 1.0, 0.3594], ["H", 0.1667, 0.1667, 0.3594], ["H", 0.3333, 0.5, 0.3594], ["H", 0.5, 0.8333, 0.3594], ["H", 0.6667, 0.6667, 0.3594], ["H", 0.6667, 0.1667, 0.3594], ["H", 0.8333, 0.5, 0.3594], ["H", 0.0, 0.8333, 0.3594], ["H", 1.0, 0.3333, 0.3594], ["Ga", 0.0035, 0.5042, 0.0002], ["Ga", 0.1703, 0.837, 0.9984], ["Ga", 0.0039, 0.0032, 0.9966], ["Ga", 0.1709, 0.3367, 0.9993], ["Ga", 0.336, 0.6637, 0.0004], ["Ga", 0.3417, 0.1685, 0.9978], ["Ga", 0.5025, 0.5004, 0.999], ["Ga", 0.6719, 0.8373, 0.9999], ["Ga", 0.5024, 0.997, 0.0016], ["Ga", 0.669, 0.3307, 0.0026], ["Ga", 0.8338, 0.6656, 0.0009], ["Ga", 0.8403, 0.1703, 0.0018], ["N", 0.1713, 0.6715, 0.014], ["N", 0.3369, 0.0023, 0.0143], ["N", 0.1718, 0.1669, 0.0122], ["N", 0.3381, 0.5003, 0.0148], ["N", 0.5039, 0.8319, 0.0146], ["N", 0.5021, 0.3342, 0.0138], ["N", 0.6672, 0.6678, 0.0141], ["N", 0.8398, 0.0006, 0.0144], ["N", 0.6691, 0.1641, 0.0152], ["N", 0.8335, 0.4995, 0.0155], ["N", 0.0023, 0.8354, 0.0124], ["N", 0.0065, 0.3391, 0.0146], ["Ga", 0.1674, 0.6678, 0.0579], ["Ga", 0.3334, 0.0005, 0.058], ["Ga", 0.1672, 0.1663, 0.057], ["Ga", 0.3341, 0.5, 0.0582], ["Ga", 0.5006, 0.8328, 0.0584], ["Ga", 0.4994, 0.3333, 0.0581], ["Ga", 0.6662, 0.6666, 0.058], ["Ga", 0.8347, 0.9995, 0.0581], ["Ga", 0.667, 0.166, 0.0589], ["Ga", 0.8337, 0.5002, 0.0588], ["Ga", 0.0008, 0.8344, 0.0573], ["Ga", 0.0016, 0.3347, 0.0583], ["N", 0.0, 0.5, 0.0727], ["N", 0.1667, 0.8333, 0.0727], ["N", 0.0, 0.0, 0.0727], ["N", 0.1667, 0.3333, 0.0727], ["N", 0.3333, 0.6667, 0.0727], ["N", 0.3333, 0.1667, 0.0727], ["N", 0.5, 0.5, 0.0727], ["N", 0.6667, 0.8333, 0.0727], ["N", 0.5, 0.0, 0.0727], ["N", 0.6667, 0.3333, 0.0727], ["N", 0.8333, 0.6667, 0.0727], ["N", 0.8333, 0.1667, 0.0727], ["Ga", 0.0, 0.5, 0.1166], ["Ga", 0.1667, 0.8333, 0.1166], ["Ga", 0.0, 0.0, 0.1166], ["Ga", 0.1667, 0.3333, 0.1166], ["Ga", 0.3333, 0.6667, 0.1166], ["Ga", 0.3333, 0.1667, 0.1166], ["Ga", 0.5, 0.5, 0.1166], ["Ga", 0.6667, 0.8333, 0.1166], ["Ga", 0.5, 0.0, 0.1166], ["Ga", 0.6667, 0.3333, 0.1166], ["Ga", 0.8333, 0.6667, 0.1166], ["Ga", 0.8333, 0.1667, 0.1166], ["N", 0.1667, 0.6667, 0.131], ["N", 0.3333, 1.0, 0.131], ["N", 0.1667, 0.1667, 0.131], ["N", 0.3333, 0.5, 0.131], ["N", 0.5, 0.8333, 0.131], ["N", 0.5, 0.3333, 0.131], ["N", 0.6667, 0.6667, 0.131], ["N", 0.8333, 1.0, 0.131], ["N", 0.6667, 0.1667, 0.131], ["N", 0.8333, 0.5, 0.131], ["N", 0.0, 0.8333, 0.131], ["N", 1.0, 0.3333, 0.131], ["Ga", 0.1667, 0.6667, 0.1749], ["Ga", 0.3333, 1.0, 0.1749], ["Ga", 0.1667, 0.1667, 0.1749], ["Ga", 0.3333, 0.5, 0.1749], ["Ga", 0.5, 0.8333, 0.1749], ["Ga", 0.5, 0.3333, 0.1749], ["Ga", 0.6667, 0.6667, 0.1749], ["Ga", 0.8333, 1.0, 0.1749], ["Ga", 0.6667, 0.1667, 0.1749], ["Ga", 0.8333, 0.5, 0.1749], ["Ga", 0.0, 0.8333, 0.1749], ["Ga", 1.0, 0.3333, 0.1749], ["N", 0.0, 0.5, 0.1893], ["N", 0.1667, 0.8333, 0.1893], ["N", 0.0, 0.0, 0.1893], ["N", 0.1667, 0.3333, 0.1893], ["N", 0.3333, 0.6667, 0.1893], ["N", 0.3333, 0.1667, 0.1893], ["N", 0.5, 0.5, 0.1893], ["N", 0.6667, 0.8333, 0.1893], ["N", 0.5, 0.0, 0.1893], ["N", 0.6667, 0.3333, 0.1893], ["N", 0.8333, 0.6667, 0.1893], ["N", 0.8333, 0.1667, 0.1893], ["Ga", 0.0, 0.5, 0.2332], ["Ga", 0.1667, 0.8333, 0.2332], ["Ga", 0.0, 0.0, 0.2332], ["Ga", 0.1667, 0.3333, 0.2332], ["Ga", 0.3333, 0.6667, 0.2332], ["Ga", 0.3333, 0.1667, 0.2332], ["Ga", 0.5, 0.5, 0.2332], ["Ga", 0.6667, 0.8333, 0.2332], ["Ga", 0.5, 0.0, 0.2332], ["Ga", 0.6667, 0.3333, 0.2332], ["Ga", 0.8333, 0.6667, 0.2332], ["Ga", 0.8333, 0.1667, 0.2332], ["N", 0.1667, 0.6667, 0.2476], ["N", 0.3333, 1.0, 0.2476], ["N", 0.1667, 0.1667, 0.2476], ["N", 0.3333, 0.5, 0.2476], ["N", 0.5, 0.8333, 0.2476], ["N", 0.5, 0.3333, 0.2476], ["N", 0.6667, 0.6667, 0.2476], ["N", 0.8333, 1.0, 0.2476], ["N", 0.6667, 0.1667, 0.2476], ["N", 0.8333, 0.5, 0.2476], ["N", 0.0, 0.8333, 0.2476], ["N", 1.0, 0.3333, 0.2476], ["H", 0.3333, 1.0, 0.2705], ["H", 0.1667, 0.1667, 0.2705], ["H", 0.3333, 0.5, 0.2705], ["H", 0.5, 0.8333, 0.2705], ["H", 0.6667, 0.6667, 0.2705], ["H", 0.6667, 0.1667, 0.2705], ["H", 0.8333, 0.5, 0.2705], ["H", 0.0, 0.8333, 0.2705], ["H", 1.0, 0.3333, 0.2705], ["Hf", 0.1494, 0.4428, 0.8189], ["O", 0.459, 0.9582, 0.8376], ["Hf", 0.6224, 0.9446, 0.8223], ["O", 0.2933, 0.3391, 0.7229], ["O", 0.6681, 0.1095, 0.7888], ["O", 0.143, 0.4706, 0.7197], ["Hf", 0.4719, 0.1607, 0.6937], ["Hf", 0.648, 0.4429, 0.8681], ["Hf", 0.3501, 0.2607, 0.7565], ["O", 0.8112, 0.8517, 0.9059], ["O", 0.8029, 0.6411, 0.9596], ["O", 0.2018, 0.8868, 0.8306], ["O", 0.3134, 0.1612, 0.6717], ["O", 0.9748, 0.1684, 0.7172], ["O", 0.5115, 0.5986, 0.7271], ["O", 0.0171, 0.0148, 0.9531], ["Hf", 0.0294, 0.0895, 0.8108], ["O", 0.7618, 0.6516, 0.8498], ["O", 0.4631, 0.9928, 0.6698], ["O", 0.8588, 0.1643, 0.9619], ["O", 0.157, 0.8012, 0.6709], ["O", 0.6224, 0.9752, 0.722], ["O", 0.6823, 0.8376, 0.6708], ["O", 0.5095, 0.504, 0.9565], ["O", 0.0173, 0.6787, 0.8609], ["O", 0.8384, 0.9707, 0.7908], ["O", 0.7683, 0.1176, 0.843], ["O", 0.2376, 0.5385, 0.7777], ["Hf", 0.5388, 0.1461, 0.9316], ["O", 0.7754, 0.8428, 0.7252], ["O", 0.4337, 0.4387, 0.7791], ["Hf", 0.6735, 0.6693, 0.6969], ["O", 0.3638, 0.009, 0.9079], ["Hf", 0.1812, 0.9058, 0.7513], ["O", 0.2341, 0.6497, 0.8509], ["Hf", 0.7961, 0.2336, 0.8813], ["Hf", 0.3329, 0.8107, 0.9364], ["O", 0.3819, 0.9793, 0.7246], ["Hf", 0.8547, 0.8278, 0.7661], ["O", 0.87, 0.6768, 0.7938], ["Hf", 0.4202, 0.6496, 0.8688], ["O", 0.4938, 0.9815, 0.9595], ["O", 0.7532, 0.578, 0.9048], ["Al", 0.1702, 0.6073, 0.7481], ["O", 0.7507, 0.3448, 0.8484], ["Al", 0.7049, 0.6117, 0.8123], ["O", 0.3694, 0.1676, 0.9548], ["O", 0.9831, 0.5271, 0.9607], ["O", 0.5189, 0.2705, 0.7339], ["Al", 0.3657, 0.028, 0.8184], ["O", 0.9948, 0.26, 0.8004], ["O", 0.2202, 0.2215, 0.9081], ["Hf", 0.2598, 0.8542, 0.873], ["Al", 0.1171, 0.2672, 0.8825], ["Hf", 0.3789, 0.3413, 0.8281], ["O", 0.6217, 0.2999, 0.6702], ["Hf", 0.0446, 0.6988, 0.8133], ["O", 0.7558, 0.5689, 0.7203], ["Hf", 0.5299, 0.9935, 0.7579], ["O", 0.7595, 0.2537, 0.7225], ["O", 0.1615, 0.7101, 0.9088], ["O", 0.9445, 0.1695, 0.897], ["O", 0.3928, 0.175, 0.8366], ["O", 0.6354, 0.2928, 0.8998], ["Hf", 0.8243, 0.2919, 0.8117], ["Hf", 0.0771, 0.5412, 0.8829], ["Hf", 0.4526, 0.6286, 0.7687], ["O", 0.4952, 0.6192, 0.9084], ["O", 0.3572, 0.6973, 0.7306], ["Hf", 0.7887, 0.0061, 0.6996], ["O", 0.2158, 0.4569, 0.8945], ["O", 0.4067, 0.8036, 0.8933], ["O", 0.2283, 0.2063, 0.7933], ["O", 0.3713, 0.0366, 0.7785], ["O", 0.8336, 0.1737, 0.6708], ["Hf", 0.7349, 0.3981, 0.7425], ["O", 0.2118, 0.0859, 0.73], ["O", 0.1975, 0.8729, 0.9569], ["O", 0.5902, 0.4414, 0.8225], ["O", 0.5002, 0.5319, 0.6715], ["O", 0.746, 0.3772, 0.7843], ["O", 0.0019, 0.3662, 0.8562], ["O", 0.1614, 0.2601, 0.8443], ["O", 0.2047, 0.362, 0.9593], ["Hf", 0.9161, 0.8093, 0.8744], ["O", 0.5048, 0.8329, 0.7828], ["Hf", 0.8172, 0.4805, 0.9382], ["O", 0.6539, 0.6929, 0.7848], ["Hf", 0.948, 0.343, 0.7032], ["O", 0.3352, 0.664, 0.6697], ["O", 0.3397, 0.6669, 0.9591], ["Hf", 0.3355, 0.4206, 0.9277], ["O", 0.6959, 0.8477, 0.9575], ["O", 0.0032, 0.5024, 0.809], ["O", 0.9897, 0.0186, 0.6717], ["O", 0.162, 0.7358, 0.7761], ["O", 0.357, 0.5233, 0.8295], ["Hf", 0.1893, 0.0353, 0.9302], ["Hf", 0.1419, 0.1664, 0.6972], ["O", 0.6837, 0.0864, 0.913], ["Hf", 0.3309, 0.5183, 0.7008], ["O", 0.1808, 0.3433, 0.6715], ["Hf", 0.9675, 0.6611, 0.7014], ["O", 0.9485, 0.5077, 0.7324], ["O", 0.9685, 0.4941, 0.6726], ["O", 0.8376, 0.6834, 0.6699], ["O", 0.5858, 0.7817, 0.8465], ["O", 0.9867, 0.8089, 0.7322], ["O", 0.9034, 0.4176, 0.9054], ["O", 0.6688, 0.3137, 0.9603], ["O", 0.9661, 0.9542, 0.8449], ["Hf", 0.3281, 0.8151, 0.6945], ["O", 0.4568, 0.4157, 0.872], ["Hf", 0.6721, 0.6809, 0.9326], ["Hf", 0.8344, 0.0341, 0.9315], ["O", 0.1608, 0.7365, 0.7221], ["O", 0.1136, 0.9157, 0.8928], ["O", 0.0589, 0.9422, 0.7824]]}, "structure_after_r2scan": {"lattice_angstrom": [[9.567, 5.524, 0.0], [-9.567, 5.524, 0.0], [0.0, 0.0, 44.545]], "sites_fractional": [["Ga", 0.996, 0.4994, 0.6316], ["Ga", 0.1645, 0.8315, 0.6306], ["Ga", 0.996, 0.9996, 0.631], ["Ga", 0.1659, 0.3343, 0.6301], ["Ga", 0.3312, 0.6642, 0.628], ["Ga", 0.3285, 0.1664, 0.6294], ["Ga", 0.4989, 0.5016, 0.63], ["Ga", 0.667, 0.8335, 0.6291], ["Ga", 0.4971, 0.0009, 0.6285], ["Ga", 0.6623, 0.3316, 0.6308], ["Ga", 0.8343, 0.6685, 0.6288], ["Ga", 0.8322, 0.1683, 0.6301], ["N", 0.163, 0.6639, 0.6156], ["N", 0.3289, 0.9997, 0.6152], ["N", 0.1629, 0.1666, 0.6158], ["N", 0.332, 0.4987, 0.615], ["N", 0.4993, 0.8337, 0.6156], ["N", 0.4963, 0.3336, 0.6158], ["N", 0.6664, 0.6668, 0.6151], ["N", 0.8319, 0.0015, 0.6153], ["N", 0.6652, 0.1668, 0.6155], ["N", 0.8298, 0.4981, 0.6161], ["N", 0.001, 0.8361, 0.6158], ["N", 0.9996, 0.3354, 0.6163], ["Ga", 0.1655, 0.666, 0.5718], ["Ga", 0.3322, 0.9998, 0.5716], ["Ga", 0.166, 0.1666, 0.5719], ["Ga", 0.3332, 0.4993, 0.5714], ["Ga", 0.5003, 0.8337, 0.5715], ["Ga", 0.4997, 0.3335, 0.5719], ["Ga", 0.6666, 0.6665, 0.5715], ["Ga", 0.8336, 0.0006, 0.5717], ["Ga", 0.6669, 0.167, 0.5717], ["Ga", 0.8329, 0.4994, 0.572], ["Ga", 0.0007, 0.8344, 0.5719], ["Ga", 0.0002, 0.3341, 0.5721], ["N", 0.0, 0.5, 0.5572], ["N", 0.1667, 0.8333, 0.5572], ["N", 0.0, 0.0, 0.5572], ["N", 0.1667, 0.3333, 0.5572], ["N", 0.3333, 0.6667, 0.5572], ["N", 0.3333, 0.1667, 0.5572], ["N", 0.5, 0.5, 0.5572], ["N", 0.6667, 0.8333, 0.5572], ["N", 0.5, 0.0, 0.5572], ["N", 0.6667, 0.3333, 0.5572], ["N", 0.8333, 0.6667, 0.5572], ["N", 0.8333, 0.1667, 0.5572], ["Ga", 0.0, 0.5, 0.5133], ["Ga", 0.1667, 0.8333, 0.5133], ["Ga", 0.0, 0.0, 0.5133], ["Ga", 0.1667, 0.3333, 0.5133], ["Ga", 0.3333, 0.6667, 0.5133], ["Ga", 0.3333, 0.1667, 0.5133], ["Ga", 0.5, 0.5, 0.5133], ["Ga", 0.6667, 0.8333, 0.5133], ["Ga", 0.5, 0.0, 0.5133], ["Ga", 0.6667, 0.3333, 0.5133], ["Ga", 0.8333, 0.6667, 0.5133], ["Ga", 0.8333, 0.1667, 0.5133], ["N", 0.1667, 0.6667, 0.4989], ["N", 0.3333, 1.0, 0.4989], ["N", 0.1667, 0.1667, 0.4989], ["N", 0.3333, 0.5, 0.4989], ["N", 0.5, 0.8333, 0.4989], ["N", 0.5, 0.3333, 0.4989], ["N", 0.6667, 0.6667, 0.4989], ["N", 0.8333, 1.0, 0.4989], ["N", 0.6667, 0.1667, 0.4989], ["N", 0.8333, 0.5, 0.4989], ["N", 0.0, 0.8333, 0.4989], ["N", 1.0, 0.3333, 0.4989], ["Ga", 0.1667, 0.6667, 0.455], ["Ga", 0.3333, 1.0, 0.455], ["Ga", 0.1667, 0.1667, 0.455], ["Ga", 0.3333, 0.5, 0.455], ["Ga", 0.5, 0.8333, 0.455], ["Ga", 0.5, 0.3333, 0.455], ["Ga", 0.6667, 0.6667, 0.455], ["Ga", 0.8333, 1.0, 0.455], ["Ga", 0.6667, 0.1667, 0.455], ["Ga", 0.8333, 0.5, 0.455], ["Ga", 0.0, 0.8333, 0.455], ["Ga", 1.0, 0.3333, 0.455], ["N", 0.0, 0.5, 0.4406], ["N", 0.1667, 0.8333, 0.4406], ["N", 0.0, 0.0, 0.4406], ["N", 0.1667, 0.3333, 0.4406], ["N", 0.3333, 0.6667, 0.4406], ["N", 0.3333, 0.1667, 0.4406], ["N", 0.5, 0.5, 0.4406], ["N", 0.6667, 0.8333, 0.4406], ["N", 0.5, 0.0, 0.4406], ["N", 0.6667, 0.3333, 0.4406], ["N", 0.8333, 0.6667, 0.4406], ["N", 0.8333, 0.1667, 0.4406], ["Ga", 0.0, 0.5, 0.3967], ["Ga", 0.1667, 0.8333, 0.3967], ["Ga", 0.0, 0.0, 0.3967], ["Ga", 0.1667, 0.3333, 0.3967], ["Ga", 0.3333, 0.6667, 0.3967], ["Ga", 0.3333, 0.1667, 0.3967], ["Ga", 0.5, 0.5, 0.3967], ["Ga", 0.6667, 0.8333, 0.3967], ["Ga", 0.5, 0.0, 0.3967], ["Ga", 0.6667, 0.3333, 0.3967], ["Ga", 0.8333, 0.6667, 0.3967], ["Ga", 0.8333, 0.1667, 0.3967], ["N", 0.1667, 0.6667, 0.3823], ["N", 0.3333, 1.0, 0.3823], ["N", 0.1667, 0.1667, 0.3823], ["N", 0.3333, 0.5, 0.3823], ["N", 0.5, 0.8333, 0.3823], ["N", 0.5, 0.3333, 0.3823], ["N", 0.6667, 0.6667, 0.3823], ["N", 0.8333, 1.0, 0.3823], ["N", 0.6667, 0.1667, 0.3823], ["N", 0.8333, 0.5, 0.3823], ["N", 0.0, 0.8333, 0.3823], ["N", 1.0, 0.3333, 0.3823], ["H", 0.3333, 1.0, 0.3594], ["H", 0.1667, 0.1667, 0.3594], ["H", 0.3333, 0.5, 0.3594], ["H", 0.5, 0.8333, 0.3594], ["H", 0.6667, 0.6667, 0.3594], ["H", 0.6667, 0.1667, 0.3594], ["H", 0.8333, 0.5, 0.3594], ["H", 0.0, 0.8333, 0.3594], ["H", 1.0, 0.3333, 0.3594], ["Ga", 0.0021, 0.5025, 0.0007], ["Ga", 0.1686, 0.8361, 0.9991], ["Ga", 0.0011, 0.0009, 0.9973], ["Ga", 0.1718, 0.3358, 0.9985], ["Ga", 0.3348, 0.664, 0.0009], ["Ga", 0.3391, 0.1681, 0.9978], ["Ga", 0.5006, 0.4994, 0.9984], ["Ga", 0.6697, 0.8347, 0.0002], ["Ga", 0.5014, 0.9971, 0.0017], ["Ga", 0.6676, 0.3301, 0.0024], ["Ga", 0.832, 0.6632, 0.0005], ["Ga", 0.8387, 0.1685, 0.0018], ["N", 0.1694, 0.6704, 0.0143], ["N", 0.336, 0.0025, 0.0144], ["N", 0.17, 0.1655, 0.0124], ["N", 0.3374, 0.5, 0.0147], ["N", 0.5031, 0.8322, 0.0148], ["N", 0.5008, 0.3337, 0.0137], ["N", 0.6659, 0.6659, 0.014], ["N", 0.8373, 0.9986, 0.0147], ["N", 0.6684, 0.1639, 0.0152], ["N", 0.8322, 0.4982, 0.0156], ["N", 0.9999, 0.8331, 0.0128], ["N", 0.0066, 0.3372, 0.0143], ["Ga", 0.1671, 0.6676, 0.058], ["Ga", 0.3333, 0.0007, 0.058], ["Ga", 0.1671, 0.1664, 0.057], ["Ga", 0.334, 0.4998, 0.0581], ["Ga", 0.5006, 0.833, 0.0584], ["Ga", 0.4992, 0.3334, 0.0579], ["Ga", 0.666, 0.6662, 0.0579], ["Ga", 0.8343, 0.9993, 0.0582], ["Ga", 0.6669, 0.166, 0.0588], ["Ga", 0.8334, 0.5001, 0.0588], ["Ga", 0.0001, 0.8338, 0.0574], ["Ga", 0.0018, 0.3345, 0.058], ["N", 0.0, 0.5, 0.0727], ["N", 0.1667, 0.8333, 0.0727], ["N", 0.0, 0.0, 0.0727], ["N", 0.1667, 0.3333, 0.0727], ["N", 0.3333, 0.6667, 0.0727], ["N", 0.3333, 0.1667, 0.0727], ["N", 0.5, 0.5, 0.0727], ["N", 0.6667, 0.8333, 0.0727], ["N", 0.5, 0.0, 0.0727], ["N", 0.6667, 0.3333, 0.0727], ["N", 0.8333, 0.6667, 0.0727], ["N", 0.8333, 0.1667, 0.0727], ["Ga", 0.0, 0.5, 0.1166], ["Ga", 0.1667, 0.8333, 0.1166], ["Ga", 0.0, 0.0, 0.1166], ["Ga", 0.1667, 0.3333, 0.1166], ["Ga", 0.3333, 0.6667, 0.1166], ["Ga", 0.3333, 0.1667, 0.1166], ["Ga", 0.5, 0.5, 0.1166], ["Ga", 0.6667, 0.8333, 0.1166], ["Ga", 0.5, 0.0, 0.1166], ["Ga", 0.6667, 0.3333, 0.1166], ["Ga", 0.8333, 0.6667, 0.1166], ["Ga", 0.8333, 0.1667, 0.1166], ["N", 0.1667, 0.6667, 0.131], ["N", 0.3333, 1.0, 0.131], ["N", 0.1667, 0.1667, 0.131], ["N", 0.3333, 0.5, 0.131], ["N", 0.5, 0.8333, 0.131], ["N", 0.5, 0.3333, 0.131], ["N", 0.6667, 0.6667, 0.131], ["N", 0.8333, 1.0, 0.131], ["N", 0.6667, 0.1667, 0.131], ["N", 0.8333, 0.5, 0.131], ["N", 0.0, 0.8333, 0.131], ["N", 1.0, 0.3333, 0.131], ["Ga", 0.1667, 0.6667, 0.1749], ["Ga", 0.3333, 1.0, 0.1749], ["Ga", 0.1667, 0.1667, 0.1749], ["Ga", 0.3333, 0.5, 0.1749], ["Ga", 0.5, 0.8333, 0.1749], ["Ga", 0.5, 0.3333, 0.1749], ["Ga", 0.6667, 0.6667, 0.1749], ["Ga", 0.8333, 1.0, 0.1749], ["Ga", 0.6667, 0.1667, 0.1749], ["Ga", 0.8333, 0.5, 0.1749], ["Ga", 0.0, 0.8333, 0.1749], ["Ga", 1.0, 0.3333, 0.1749], ["N", 0.0, 0.5, 0.1893], ["N", 0.1667, 0.8333, 0.1893], ["N", 0.0, 0.0, 0.1893], ["N", 0.1667, 0.3333, 0.1893], ["N", 0.3333, 0.6667, 0.1893], ["N", 0.3333, 0.1667, 0.1893], ["N", 0.5, 0.5, 0.1893], ["N", 0.6667, 0.8333, 0.1893], ["N", 0.5, 0.0, 0.1893], ["N", 0.6667, 0.3333, 0.1893], ["N", 0.8333, 0.6667, 0.1893], ["N", 0.8333, 0.1667, 0.1893], ["Ga", 0.0, 0.5, 0.2332], ["Ga", 0.1667, 0.8333, 0.2332], ["Ga", 0.0, 0.0, 0.2332], ["Ga", 0.1667, 0.3333, 0.2332], ["Ga", 0.3333, 0.6667, 0.2332], ["Ga", 0.3333, 0.1667, 0.2332], ["Ga", 0.5, 0.5, 0.2332], ["Ga", 0.6667, 0.8333, 0.2332], ["Ga", 0.5, 0.0, 0.2332], ["Ga", 0.6667, 0.3333, 0.2332], ["Ga", 0.8333, 0.6667, 0.2332], ["Ga", 0.8333, 0.1667, 0.2332], ["N", 0.1667, 0.6667, 0.2476], ["N", 0.3333, 1.0, 0.2476], ["N", 0.1667, 0.1667, 0.2476], ["N", 0.3333, 0.5, 0.2476], ["N", 0.5, 0.8333, 0.2476], ["N", 0.5, 0.3333, 0.2476], ["N", 0.6667, 0.6667, 0.2476], ["N", 0.8333, 1.0, 0.2476], ["N", 0.6667, 0.1667, 0.2476], ["N", 0.8333, 0.5, 0.2476], ["N", 0.0, 0.8333, 0.2476], ["N", 1.0, 0.3333, 0.2476], ["H", 0.3333, 1.0, 0.2705], ["H", 0.1667, 0.1667, 0.2705], ["H", 0.3333, 0.5, 0.2705], ["H", 0.5, 0.8333, 0.2705], ["H", 0.6667, 0.6667, 0.2705], ["H", 0.6667, 0.1667, 0.2705], ["H", 0.8333, 0.5, 0.2705], ["H", 0.0, 0.8333, 0.2705], ["H", 1.0, 0.3333, 0.2705], ["Hf", 0.1613, 0.4422, 0.8195], ["O", 0.486, 0.9548, 0.8314], ["Hf", 0.6489, 0.941, 0.8183], ["O", 0.301, 0.3369, 0.7225], ["O", 0.6917, 0.117, 0.7865], ["O", 0.1456, 0.4635, 0.7216], ["Hf", 0.4732, 0.1601, 0.6939], ["Hf", 0.6536, 0.4347, 0.8687], ["Hf", 0.3586, 0.2639, 0.7579], ["O", 0.8022, 0.8447, 0.9054], ["O", 0.799, 0.6333, 0.9594], ["O", 0.2111, 0.8732, 0.8305], ["O", 0.3149, 0.1598, 0.6721], ["O", 0.9767, 0.1649, 0.7181], ["O", 0.5178, 0.6023, 0.7252], ["O", 0.0092, 0.0061, 0.9546], ["Hf", 0.0366, 0.0834, 0.8113], ["O", 0.7595, 0.6358, 0.8481], ["O", 0.4648, 0.9939, 0.6697], ["O", 0.8476, 0.1542, 0.962], ["O", 0.1619, 0.8015, 0.6716], ["O", 0.6183, 0.9691, 0.7192], ["O", 0.6885, 0.8352, 0.6705], ["O", 0.5089, 0.5028, 0.956], ["O", 0.0189, 0.6763, 0.8612], ["O", 0.8434, 0.9672, 0.7911], ["O", 0.777, 0.1161, 0.8421], ["O", 0.252, 0.5451, 0.7796], ["Hf", 0.5306, 0.1438, 0.9315], ["O", 0.7802, 0.8412, 0.7256], ["O", 0.448, 0.4486, 0.7749], ["Hf", 0.6788, 0.6667, 0.6965], ["O", 0.352, 0.0057, 0.909], ["Hf", 0.189, 0.9038, 0.7516], ["O", 0.2309, 0.6345, 0.8503], ["Hf", 0.7928, 0.2229, 0.8813], ["Hf", 0.3267, 0.8099, 0.9367], ["O", 0.3842, 0.9793, 0.7246], ["Hf", 0.8596, 0.821, 0.7664], ["O", 0.868, 0.6657, 0.7933], ["Hf", 0.4241, 0.6612, 0.868], ["O", 0.4898, 0.9829, 0.9597], ["O", 0.7581, 0.5775, 0.9041], ["Al", 0.1773, 0.6053, 0.7487], ["O", 0.758, 0.3422, 0.8487], ["Al", 0.696, 0.5879, 0.8107], ["O", 0.3628, 0.1686, 0.9546], ["O", 0.9765, 0.5163, 0.9612], ["O", 0.5242, 0.2656, 0.735], ["Al", 0.3767, 0.0132, 0.8185], ["O", 0.0067, 0.2582, 0.8015], ["O", 0.2012, 0.2058, 0.9081], ["Hf", 0.24, 0.8507, 0.875], ["Al", 0.1011, 0.2609, 0.8832], ["Hf", 0.3655, 0.3051, 0.8379], ["O", 0.6251, 0.3004, 0.671], ["Hf", 0.0443, 0.6917, 0.8133], ["O", 0.7604, 0.57, 0.7216], ["Hf", 0.5468, 0.0077, 0.7566], ["O", 0.7636, 0.2487, 0.7254], ["O", 0.1534, 0.7007, 0.9099], ["O", 0.932, 0.1574, 0.8983], ["O", 0.387, 0.1411, 0.8423], ["O", 0.6446, 0.2908, 0.9009], ["Hf", 0.8321, 0.2892, 0.8116], ["Hf", 0.0798, 0.533, 0.8835], ["Hf", 0.4638, 0.6345, 0.7665], ["O", 0.4941, 0.6112, 0.9058], ["O", 0.3589, 0.6909, 0.7304], ["Hf", 0.7918, 0.0019, 0.6996], ["O", 0.2104, 0.4474, 0.8968], ["O", 0.3972, 0.8055, 0.8929], ["O", 0.2442, 0.2074, 0.7966], ["O", 0.3799, 0.0347, 0.7789], ["O", 0.8376, 0.1732, 0.6715], ["Hf", 0.7396, 0.3981, 0.7437], ["O", 0.2125, 0.0852, 0.732], ["O", 0.1922, 0.8697, 0.9578], ["O", 0.5703, 0.4229, 0.8251], ["O", 0.5036, 0.5288, 0.6712], ["O", 0.7485, 0.381, 0.7859], ["O", 0.0109, 0.3532, 0.8582], ["O", 0.1526, 0.231, 0.8474], ["O", 0.2153, 0.3553, 0.9589], ["Hf", 0.9033, 0.7951, 0.8742], ["O", 0.5261, 0.8426, 0.7787], ["Hf", 0.816, 0.473, 0.9376], ["O", 0.6586, 0.6908, 0.7857], ["Hf", 0.9508, 0.3391, 0.7045], ["O", 0.3368, 0.6619, 0.6698], ["O", 0.3365, 0.6711, 0.96], ["Hf", 0.3379, 0.4064, 0.9253], ["O", 0.6876, 0.8368, 0.9579], ["O", 0.0092, 0.4972, 0.8106], ["O", 0.9939, 0.0175, 0.6722], ["O", 0.1626, 0.7293, 0.7764], ["O", 0.3553, 0.4981, 0.8361], ["Hf", 0.1777, 0.0308, 0.9309], ["Hf", 0.145, 0.1639, 0.6985], ["O", 0.6722, 0.0749, 0.9128], ["Hf", 0.3331, 0.5138, 0.7005], ["O", 0.1807, 0.3406, 0.6721], ["Hf", 0.9734, 0.659, 0.7019], ["O", 0.9513, 0.5051, 0.7329], ["O", 0.9742, 0.4917, 0.6735], ["O", 0.8424, 0.678, 0.6701], ["O", 0.593, 0.7804, 0.8457], ["O", 0.9938, 0.8071, 0.7328], ["O", 0.9049, 0.4093, 0.9054], ["O", 0.6641, 0.3103, 0.9603], ["O", 0.961, 0.9382, 0.844], ["Hf", 0.3355, 0.8153, 0.6949], ["O", 0.4551, 0.3748, 0.8801], ["Hf", 0.6686, 0.6736, 0.9322], ["Hf", 0.8163, 0.0222, 0.9316], ["O", 0.1671, 0.7334, 0.7224], ["O", 0.0973, 0.9034, 0.8944], ["O", 0.0635, 0.9359, 0.7836]]}, "definitions": "The barrier for holes is the channel's valence edge less the insulator's, and that for electrons is the insulator's conduction edge less the channel's. By our own rule, the glass's valence edge passes over one filled level for every 20 anions, which in oxides usually puts it 0.2 to 0.7 eV under the highest, and with nitrogen can put it further. Its conduction edge passes over up to as many empty levels that are spread over fewer than ten atoms.", "run_times": ["r²SCAN and HSE06 on the channel's crystal (4 atoms): 11 s on 16 vCPUs (Intel Xeon).", "melt, quench and vibrations of the glass with PET-MAD, 6 runs (103 atoms): 2,058 to 2,235 s each on 4 vCPUs (AMD EPYC).", "r²SCAN relaxation of the glass in the DFT code, 6 runs (103 atoms): 117 to 565 s each on 16 vCPUs (AMD EPYC, Intel Xeon).", "levels of the glass in the DFT code, once with HSE06 and twice with dielectric-dependent PBE0, 6 runs (103 atoms): 446 to 1,844 s each on 16 vCPUs (AMD EPYC, Intel Xeon).", "melt and quench of the insulator on the channel with PET-MAD, 10 runs (286 atoms): 1,303 to 2,314 s each on 16 vCPUs (AMD EPYC).", "r²SCAN relaxation of the stack in the DFT code, 10 runs (376 atoms): 416 to 977 s each on 16 vCPUs (AMD EPYC)."]}